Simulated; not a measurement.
{"formula": "C8H6AgF6N4P", "space_group": "Fdd2", "property": "band gap under pressure", "method": {"name": "r²SCAN+rVV10, from cells of slightly less and more volume with the shape and atoms relaxed, at 0 K", "program": "dft", "known_error": "In our tests of r²SCAN on nine mostly stiff crystals without moments, the gap's dE/d ln V was on average 1.0 eV from the measured one and its dE/dP 7 meV per GPa, though a soft crystal's error per GPa can be many times that."}, "notes": ["The remaining notes are on the crystal's structure and ground state.", "r²SCAN+rVV10 puts Cu's and Ag's filled d levels too high, so such a compound's gap is typically 0.6 to 1.1 eV too narrow, and can close."], "caution": "Some of these results are doubtful; see the notes after them.", "values": {"gap_slope_with_pressure_meV_per_GPa": null, "gap_slope_with_log_volume_eV": null, "least_direct_gap_slope_with_log_volume_eV": null, "hydrostatic_bulk_modulus_GPa": 18.4}, "structure": {"cell": {"a": 9.018, "b": 17.513, "c": 14.215}, "sites": [["Ag", "8a", 0, 0, 0.0133], ["C", "16b", 0.0526, 0.2349, 0.629], ["C", "16b", 0.0715, 0.0198, 0.3419], ["C", "16b", 0.0815, 0.1568, 0.1047], ["C", "16b", 0.0864, 0.0955, 0.3143], ["P", "8a", 0, 0, 0.6215], ["N", "16b", 0.0331, 0.3819, 0.5693], ["N", "16b", 0.0758, 0.2281, 0.1366], ["H", "16b", -0.0076, 0.1281, 0.2887], ["H", "16b", 0.0567, 0.1773, 0.6563], ["H", "16b", 0.0633, 0.3771, 0.3593], ["F", "16b", 0.0164, 0.0646, 0.7016], ["F", "16b", 0.0154, 0.065, 0.5409], ["F", "16b", 0.0714, 0.2385, 0.8709]], "relaxed_in": "r²SCAN+rVV10", "starting_structure": "a measured one from the Crystallography Open Database"}, "ground_state": {"method": "r²SCAN+rVV10", "program": "dft", "energy_above_hull_meV_per_atom": 208, "band_gap_eV": 2.58, "magnetic_order": "none"}, "notes_on_the_results": {"notes": ["With 2% less and more volume (steps of 0.02 in ln V), and the shape and atoms relaxed, the pressure changes by +0.39 and −0.34 GPa, which is a bulk modulus of 18.4 GPa. Each 1% of volume changes a by 0.24%, b by −0.07% and c by 0.82%.", "The r²SCAN+rVV10 gap changes by −51 meV when squeezed and by +34 meV when stretched. Those make no single slope. The squeezed side alone gives a dE/d ln V of 2.57 eV and the stretched side 1.72, and neither counts as a result.", "The least direct gap changes by −55 meV when squeezed and by +34 meV when stretched. Those make no single slope. The squeezed side alone gives a dE/d ln V of 2.75 eV and the stretched side 1.69, and neither counts as a result.", "Its elastic constants didn't settle whether the structure is mechanically stable, and these results are for it with its symmetry kept.", "The remaining notes are on the crystal's structure and ground state.", "Its volume ends 8% smaller and its cell's c ends 8% shorter than in the measured structure from which it began."]}, "run_times": {"this_property": ["r²SCAN+rVV10 relaxation in a fixed cell, 6 runs (52 atoms, 72 k-points): from 32 s (1 step) to 2.0 min (7 steps) on 16 vCPUs (AMD EPYC), summing to 7.5 min.", "r²SCAN+rVV10 single point with band energies, 3 runs (52 atoms, 16 k-points): from 15 s (bands at 15 k-points) to 25 s (bands at 38 k-points) on 16 vCPUs (AMD EPYC), summing to 58 s.", "Together these used 2.3 vCPU-hours."]}}